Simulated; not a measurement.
{"fragment": "CH3CH2CH2", "formula": "C3H7", "face": "IrAl(110)", "about": "Part of a network of reactions for the thermal atomic layer deposition of IrAl on itself. The slab was cut from the crystal at rev-vdW-DF2's lattice (a = 3.006 Å), and is 6.5 Å thick, with its lowest 50% of atoms held and Al and Ir outermost. In rev-vdW-DF2 it had the lowest surface energy, by only 1 to 3%, of 8 endings of 5 low-index faces that aren't polar, each in its smallest cell, at chemical potentials midway between those of the film's equilibria with its two neighbouring solids. In rev-vdW-DF2's tests of this slab with Cl, CO and an adatom, a finer k-mesh than the energies' moved an energy of adsorption by up to 0.04 eV (2.2%), a wider cell (where the site was the same) by 0.02 eV (1.0%), and more held layers by 0.08 eV (4.1%), where the percentages are of those energies' mean size.", "method": "Plane-wave PAW DFT. rev-vdW-DF2 made the structures and vibrations, from starts that learned potentials proposed, and r²SCAN+rVV10, optB88-vdW and RPBE are single points on those structures. optB88-vdW is close kin to rev-vdW-DF2, so their agreement shows little, and RPBE has no dispersion, so it binds large fragments too weakly. A star marks what is adsorbed. Each fragment is alone in its cell on a clean face, where a film that grows is crowded and rough. Energies are electronic, with no zero-point energy unless they say so. The slab is Al32Ir32, with its lowest 32 atoms held, in a cell of 1.02 nm² by 25 Å, with a dipole correction. Its k-mesh is 2×2 shifted for structures and 3×3 for energies, which are extrapolated from a Gaussian smearing of 0.2 eV. Each energy had a search for lower electronic states. rev-vdW-DF2's also tested for a magnet, and the other methods have spin only where it found one. Free molecules and solids were relaxed in rev-vdW-DF2 too, in cells and meshes of their own, and each method has one cutoff for them and the slab. Atoms count as bonded within 1.22 times the sum of their covalent radii plus 0.1 Å, and hollows of different stacking aren't told apart. Wavenumbers are with the slab held still, so by the reduced mass the stretch of a bond to one of its atoms is too low, by up to about half where that atom is much the lighter.", "search": "The learned potential PET-MAD relaxed 112 starts, which were made by docking it at random sites. It then tried 64 changes to the lowest. Another learned potential relaxed 144 more starts. DFT relaxed 5 of the proposed structures.", "known_errors": ["Against 9 binding energies of H, O and small molecules on Ru, Rh and Ir, derived from measurements, the mean absolute error was 0.33 eV (29% of the mean size) in rev-vdW-DF2, 0.49 (43%) in r²SCAN+rVV10, 0.33 (29%) in optB88-vdW and 0.29 (25%) in RPBE. In rev-vdW-DF2, all of them were too strong. RPBE's error is mostly that of NH₃ and two alkanes, which it binds too weakly or not at all. In rev-vdW-DF2, 7 differences between them of over 0.2 eV (0.61 on average) were 25% off, and 100% had the right sign. So rev-vdW-DF2 missed our pass mark (0.2 eV and 25%, with differences under 50% off and 85% right in sign). Trends between faces are barely tested. No measured case had a halogen, a precursor or a large ligand, or was on Mo or a compound.", "A random 75 early fragments were searched again, about three times as hard and from another seed. In rev-vdW-DF2 that found a state over 0.1 eV lower (3% of a mean formation energy) in 6 of them, by at most 0.8 eV. The larger ones among them had had about 50 to 65 starts on PET-MAD, where later ones have 112."], "first_starts_that_became_something_else_on_PET-MAD": {"cyclo[CH2CH2CH2]* + H*": 2}, "formation_energy_eV": {"reaction": "3 CH4(g) → CH3CH2CH2* + 2.5 H2(g)", "rev-vdW-DF2": 1.54, "r²SCAN+rVV10": 1.67, "optB88-vdW": 1.54, "RPBE": 2.58, "range": "1.04 eV, 57% of their mean size (0.13 eV without RPBE)", "signs": "agree"}, "in_rev-vdW-DF2": {"bonded": "C to 1 Ir", "bonds_to_the_slab_Å": {"C1–Ir(s)": [2.2]}, "own_bonds_Å": {"C1–C4": 1.53, "C4–C7": 1.52}, "bader_charge_e": -0.15, "bader_charges_e": {"C1": -0.13, "C4": 0.06, "C7": 0.01}, "work_function_eV": {"clean": 5.22, "with_it": 4.76}, "d_band_centre_of_the_bonded_atoms_when_clean_eV": -1.69, "largest_move_of_a_slab_atom_Å": 0.16, "wavenumbers_cm-1": "44 78 89 171 219 281 375 439 687 751 857 971 977 1053 1134 1172 1228 1296 1323 1355 1405 1415 1426 2563 2870 2888 2918 2957 2974 3012", "poses_and_their_eV_above_it_on_the_structures_mesh": [["C to 1 Ir", 0.0], ["C to 1 Ir", 0.02]], "structure_Å": "C1 0.00 0.00 2.11; H2 0.85 -0.63 2.42; H3 0.28 1.03 2.36; C4 -1.23 -0.41 2.93; H5 -1.03 -0.10 3.97; H6 -2.12 0.18 2.62; C7 -1.55 -1.89 2.95; H8 -1.82 -2.26 1.92; H9 -2.42 -2.12 3.59; H10 -0.69 -2.49 3.28; Ir(s) -0.12 -0.03 -0.09"}, "run_times": ["a search for a fragment's poses with the learned potential PET-MAD (74 atoms): 309 s on 16 vCPUs (Intel Xeon).", "relaxations with a learned potential, and not DFT (74 atoms): 19 s on one shared H100.", "rev-vdW-DF2 relaxation of a slab, 6 runs (64 to 74 atoms): 18 to 208 s each on 16 vCPUs (AMD EPYC, Intel Xeon).", "rev-vdW-DF2 single point on a slab, with a search for lower electronic states, 3 runs (64 to 74 atoms): 13 to 172 s each on 16 vCPUs (AMD EPYC).", "r²SCAN+rVV10 single point on a slab, with a search for lower electronic states, 2 runs (64 to 74 atoms): 79 to 87 s each on 16 vCPUs (AMD EPYC).", "optB88-vdW single point on a slab, with a search for lower electronic states, 2 runs (64 to 74 atoms): 30 to 46 s each on 16 vCPUs (AMD EPYC).", "RPBE single point on a slab, with a search for lower electronic states, 2 runs (64 to 74 atoms): 19 to 23 s each on 16 vCPUs (AMD EPYC).", "rev-vdW-DF2 force constants of an adsorbate by finite differences in the DFT code, 2 runs (74 atoms): 264 to 690 s each on 16 vCPUs (AMD EPYC, Intel Xeon)."]}